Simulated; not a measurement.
{"formula": "La2Ir2Cu", "space_group": "C2/c", "property": "Mössbauer parameters", "of": {"nucleus": "193Ir"}, "method": {"name": "r²SCAN", "program": "dft", "known_error": "These runs use's own PAW data, which differ from the ground state's."}, "notes": ["Spin–orbit coupling is left out, which can move the gradients at and beside Ir. In our tests it moved some heavy elements' by next to nothing, and Bi's in Bi₂Se₃ by over half.", "Where the asymmetry is near 1, the signs and Vzz's axis say little."], "values": {"sites": {"Ir": {"isomer_shift_mm_per_s": 1.81, "quadrupole_splitting_mm_per_s": -6.52, "Vzz_1e21_V_per_m2": -38.2, "asymmetry": 0.82, "Vzz_axis": "towards a neighbouring Ir"}}}, "structure": {"cell": {"a": 9.822, "b": 5.578, "c": 8.224, "beta": 107.08}, "sites": [["La", "8f", 0.1475, 0.1486, 0.1499], ["Ir", "8f", 0.1318, 0.3555, 0.5196], ["Cu", "4e", 0, 0.6306, 0.25]], "relaxed_in": "r²SCAN", "starting_structure": "a calculated one from the Alexandria database"}, "ground_state": {"method": "r²SCAN", "program": "dft", "energy_above_hull_meV_per_atom": 46, "magnetic_order": "none"}, "notes_on_the_results": {"notes": ["The parameters are for atoms at rest. Velocities are for the γ ray of 73 keV. The splitting has the sign of eQVzz, for the ground level's tabulated quadrupole moment Q of +751 mb (Stone, IAEA, INDC(NDS)-0833, 2021).", "By Löwdin's projections in the DFT code, Ir's d orbitals hold 8.12 electrons, and dxy + dx²−y² − (dxz + dyz)/2 − dz² is +0.14, with z along the axis of Vzz. These counts move charge from anions to cations, so they compare only between sites with like neighbours, and to about 0.03 electron. A positive imbalance makes Vzz more positive, but uneven p orbitals, which aren't counted, often outweigh it.", "The isomer shift is against Ir metal, from the density at the nucleus by a straight line that is fitted to the measured shifts of 7 sites. So few sites make the known error itself unsure, and five of them are complex ions, which we calculated in salts of our own choice.", "The remaining notes are on the crystal's structure and ground state.", "Another structure of this formula, one from Alexandria in space group Immm, lies 15 meV per atom below the crystal."]}, "run_times": {"this_property": ["r²SCAN single point with electric field gradients (10 atoms, 1,920 k-points): 2.4 min on 16 vCPUs (Intel Xeon).", "r²SCAN single point with electric field gradients on a coarser k-mesh as a check (10 atoms, 1,008 k-points): 61 s on 16 vCPUs (Intel Xeon).", "r²SCAN single point (10 atoms, 400 k-points): 23 s on 16 vCPUs (Intel Xeon).", "Together these used 61 vCPU-minutes."]}}